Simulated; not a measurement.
{"formula": "MgMnPdPt", "space_group": "I-4m2", "property": "electric field gradients and quadrupole couplings", "method": {"name": "r²SCAN", "program": "our DFT code", "known_error": "These runs use our DFT code's usual PAW data, as the ground state did."}, "notes": ["The gradients are for atoms at rest. Vzz is the tensor's principal value of largest size. A coupling is the size of eQVzz/h, for the isotope's tabulated quadrupole moment Q (Stone, IAEA, INDC(NDS)-0833, 2021).", "Spin–orbit coupling is left out, which can move the gradients at and beside Pt. In our tests it moved some heavy elements' by next to nothing, and Bi's in Bi₂Se₃ by over half.", "We haven't compared a gradient at Pt with measurement, so the known error doesn't cover it.", "The gradients are those of the magnetic state, whose order, uneven filling of the orbitals or slight distortion can give a site a gradient or an asymmetry that the structure's symmetry forbids. Where it makes a site's atoms differ, the largest is given. An NQR line leaves out the hyperfine field of that order, which would split it.", "The remaining notes are on the crystal's structure and ground state.", "r²SCAN can give a metal moments that are too large, or that the real one lacks, and can choose the wrong order."], "caution": "Some of these results are doubtful; see the notes after them.", "structure": {"cell": {"a": 4.19, "c": 6.917}, "sites": [["Mg", "2a", 0, 0, 0], ["Mn", "2b", 0, 0, 0.5], ["Pd", "2c", 0, 0.5, 0.25], ["Pt", "2d", 0, 0.5, 0.75]], "relaxed_in": "r²SCAN", "starting_structure": "a calculated one from the Open Quantum Materials Database"}, "values": {"sites": {"Mg": {"Vzz_1e21_V_per_m2": -0.37, "asymmetry": 0.0, "isotope": "25Mg", "quadrupole_coupling_size_MHz": 1.79, "highest_NQR_line_MHz": 0.537}, "Mn": {"Vzz_1e21_V_per_m2": -1.57, "asymmetry": 0.0, "isotope": "55Mn", "quadrupole_coupling_size_MHz": 12.5, "highest_NQR_line_MHz": 3.76}, "Pd": {"Vzz_1e21_V_per_m2": 5.27, "asymmetry": 0.0, "isotope": "105Pd", "quadrupole_coupling_size_MHz": 84.1, "highest_NQR_line_MHz": 25.2}, "Pt": {"Vzz_1e21_V_per_m2": 12.2, "asymmetry": 0.0, "Vzz_axis": "along c"}}}, "ground_state": {"method": "r²SCAN", "program": "our DFT code", "energy_above_hull_meV_per_atom": 24, "magnetic_order": "antiferromagnetic"}, "notes_on_the_results": {"notes": ["By Löwdin's projections in our DFT code, Pt's d orbitals hold 9.31 electrons, and dxy + dx²−y² − (dxz + dyz)/2 − dz² is −0.01, with z along the axis of Vzz. These counts move charge from anions to cations, so they compare only between sites with like neighbours, and to about 0.03 electron. A positive imbalance makes Vzz more positive, but uneven p orbitals, which aren't counted, often outweigh it.", "The gradient at Pd and Pt is what is left of large parts that cancel. In our repeats of gradients over 0.3 × 10²¹ V/m² that passed our other checks, our DFT code's and VASP's sizes differed by over a quarter at 3 of 36 sites of Pd.", "At Mg, Mn and Pd, a coarser mesh of k-points may change the gradient by up to a quarter, or by 0.04 × 10²¹ V/m² where it is small.", "The remaining notes are on the crystal's structure and ground state.", "The crystal's relaxation began in space group F-43m with 4 atoms in the primitive cell, and didn't keep that symmetry.", "Against the structure on which the magnetic orders were first compared, the lowest one's relaxation strains the crystal by up to 10.2%."]}, "run_times": {"this_property": ["Our DFT code, r²SCAN single point with electric field gradients (8 atoms, 3,136 k-points, spin-polarised): 68 s on 16 vCPUs (Intel Xeon).", "Our DFT code, r²SCAN single point with electric field gradients on a coarser k-mesh as a check (8 atoms, 1,452 k-points, spin-polarised): 4.6 min on 4 vCPUs (Intel Xeon).", "Our DFT code, r²SCAN single point (8 atoms, 720 k-points, spin-polarised): 53 s on 4 vCPUs (AMD EPYC).", "Together these used 40 vCPU-minutes."]}}